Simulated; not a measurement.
{"formula": "SrPt6Al12", "space_group": "R-3m", "property": "plasma frequency and Fermi velocity", "method": {"name": "r²SCAN", "program": "The DFT code and BoltzTraP2 26.3.1", "known_error": "In our tests on 28 metals, its plasma frequencies missed the measured ones by 13% in the median and were mostly too high, most of all in the magnets Fe and FeSn, at 1.7 and 2.6 times the measured."}, "notes": ["BoltzTraP2 interpolated the bands from 1335 irreducible k-points. The sums over the Fermi surface are at 300 K, without spin–orbit coupling. The plasma frequency is Drude's, unscreened. All electrons are taken to have one mean free path λ, which isn't calculated. Correlations that make electrons heavier are left out."], "values": {"plasma_frequency_eV": 1.53, "rms_fermi_velocity_1e5_m_per_s": 3.88, "resistivity_times_mean_free_path_1e-16_ohm_m2": 88.5, "lowest_plasma_frequency_eV": 1.46, "highest_plasma_frequency_eV": 1.66, "resistivity_times_mean_free_path_along_best_axis_1e-16_ohm_m2": 75.3, "resistivity_times_mean_free_path_along_worst_axis_1e-16_ohm_m2": 97.0}, "structure": {"cell": {"a": 11.453, "c": 8.621}, "sites": [["Sr", "3a", 0, 0, 0], ["Pt", "18h", 0.1417, 0.8583, 0.5849], ["Al", "18g", 0.3825, 0, 0.5], ["Al", "18h", 0.0871, 0.9129, 0.3205]], "relaxed_in": "r²SCAN", "starting_structure": "a calculated one from the Alexandria database"}, "ground_state": {"method": "r²SCAN", "program": "dft", "energy_above_hull_meV_per_atom": 79, "magnetic_order": "none"}, "notes_on_the_results": {"notes": ["The plasma frequency is 1.46 eV in the ab plane and 1.66 along c, with a root mean square of 1.53. On their own k-mesh, these sums have 0.10 states per eV and atom at the Fermi level.", "The resistivity times λ is 97.0 × 10⁻¹⁶ Ω m² in the ab plane and 75.3 along c, with a harmonic mean of 88.5."]}, "run_times": {"this_property": ["r²SCAN single point with band energies, 10 runs (19 atoms, 175 k-points): from 8 s (bands at 34 k-points) to 2.0 min (bands at 580 k-points) on 16 vCPUs, summing to 6.7 min.", "BoltzTraP2, band interpolation and Boltzmann transport, 5 runs (19 atoms): from 4 s (5 bands, 34 irreducible k-points) to 17 s (5 bands, 1,335 irreducible k-points) on 4 vCPUs (AMD EPYC), summing to 36 s.", "Together these used 1.8 vCPU-hours."]}}